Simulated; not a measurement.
{"series": "A molecule breaks one of a surface atom's bonds (the etchant: HCl; the proton's relay: none; the surface: Si(100)-(2×1), with one H on each dimer atom; the site: 1; the atom's end groups: H; the atom's bonds to the solid: 3; the reacting element: Sn; the kind of bond: one to the solid)", "what_changes": "the bond", "about": "These values are gathered from the members' own records, and the series may have further members that aren't given here. A pair of members is compared in the methods that have both. The methods disagree on it if two put it in opposite orders, each by more than any stated margin, and it's otherwise too close to tell if one is within that margin. Signs are counted likewise. A percentage is null where the mean size is within the margin. Agreement between methods doesn't show that they're right.", "quantities": [{"quantity": "the adsorption energy, in eV", "methods_and_checks": [{"for": ["to *Si (a back bond)"], "about": "Plane-wave PAW DFT on slabs in VASP 6.6.1, with no zero-point terms. A learned potential proposed the structures, r²SCAN+rVV10 converged them, and any other method is a single point on those. Where 17 saddles from the same search were set against experiments, mostly for small molecules on silicon and metals, r²SCAN+rVV10's energy from the gas was off by 0.38 eV on average (70% of their mean size), and too low in 16. Against seven measured activation energies of eliminations from silanes, halodisilanes and germanes in the gas, r²SCAN+rVV10 with zero-point terms was off by 0.18 eV on average (8%), and missed our mark on the changes between like reactions (0.28 eV off, or about 100% of their mean size). On those molecules ωB97M-V (7%) and CCSD(T) (5%) met our marks. The highest step of one atom's removal didn't predict the measured activation energies of eight whole etches of Si and SiO₂, and missed our mark. Three of those, all by halogens or their atoms, had a stage for which no path to a stable product was found, and the other five were off by 0.8 eV on average (about 80%). These checks, and any counts of repeated searches, are from calculations in our DFT code, another code. The quickest 26 of 28 steps that were searched afresh in both codes had the same sort of outcome, though in one a search found only a part of the path. Their r²SCAN+rVV10 barriers and other energies differed by a mean 0.018 eV (under 2%), and by at most 0.05 eV but for two reaction energies (0.13 and 0.28 eV), whose searches probably found different products. The other 2 weren't compared. RPBE has no dispersion term, so can put a state that dispersion binds, as it does a large adsorbed molecule, far too high. The methods' agreement is therefore also counted without it."}, {"for": ["to *SiH (a dimer bond)"], "about": "Plane-wave PAW DFT on slabs in VASP 6.6.1, with no zero-point terms. A learned potential proposed the structures, r²SCAN+rVV10 converged them, and any other method is a single point on those. Where 17 saddles from the same search were set against experiments, mostly for small molecules on silicon and metals, r²SCAN+rVV10's energy from the gas was off by 0.38 eV on average (70% of their mean size), and too low in 16. Against seven measured activation energies of eliminations from silanes, halodisilanes and germanes in the gas, r²SCAN+rVV10 with zero-point terms was off by 0.18 eV on average (8%), and missed our mark on the changes between like reactions (0.28 eV off, or about 100% of their mean size). On those molecules ωB97M-V (7%) and CCSD(T) (5%) met our marks. The highest step of one atom's removal didn't predict the measured activation energies of eight whole etches of Si and SiO₂, and missed our mark. Three of those, all by halogens or their atoms, had a stage for which no path to a stable product was found, and the other five were off by 0.8 eV on average (about 80%). These checks, and any counts of repeated searches, are from calculations in our DFT code, another code. The quickest 26 of 28 steps that were searched afresh in both codes had the same sort of outcome, though in one a search found only a part of the path. Their r²SCAN+rVV10 barriers and other energies differed by a mean 0.018 eV (under 2%), and by at most 0.05 eV but for two reaction energies (0.13 and 0.28 eV), whose searches probably found different products. The other 2 weren't compared. RPBE has no dispersion term, so can put a state that dispersion binds, as it does a large adsorbed molecule, far too high. The methods' agreement is therefore also counted without it. A value “on a cluster” is a hybrid's on the slab, corrected to the named method on a cluster that is cut from it, and so isn't independent of that hybrid's."}], "members": [{"member": "to *Si (a back bond)", "note": "Its own record lists a doubt.", "r²SCAN+rVV10": -0.18, "HSE06-D3(BJ)": -0.23, "rev-vdW-DF2": -0.19, "RPBE": 0.12}, {"member": "to *SiH (a dimer bond)", "note": "Its own record lists a doubt.", "r²SCAN+rVV10": -0.15, "HSE06-D3(BJ)": -0.18, "rev-vdW-DF2": -0.14, "RPBE": 0.07, "ωB97M-V on a cluster": -0.15}], "agreement": {"margin": 0.03, "all methods but RPBE and ωB97M-V on a cluster": {"on_each_member's_sign": {"agree": 2, "disagree": 0}, "on_each_pair's_order": {"agree": 0, "disagree": 0, "too_close_to_tell": 1}}, "all methods": {"on_each_member's_sign": {"agree": 0, "disagree": 2}, "on_each_pair's_order": {"agree": 0, "disagree": 1}}, "HSE06-D3(BJ) against r²SCAN+rVV10": {"on_each_member's_sign": {"agree": 2, "disagree": 0}, "on_each_pair's_order": {"agree": 0, "disagree": 0, "too_close_to_tell": 1}, "mean_difference": -0.04, "mean_absolute_difference_as_percent_of_the_mean_size": 24.2, "mean_absolute_difference_in_changes_between_members_as_percent_of_their_mean_size": null}, "rev-vdW-DF2 against r²SCAN+rVV10": {"on_each_member's_sign": {"agree": 2, "disagree": 0}, "on_each_pair's_order": {"agree": 0, "disagree": 0, "too_close_to_tell": 1}, "mean_difference": 0.0, "mean_absolute_difference_as_percent_of_the_mean_size": 6.1, "mean_absolute_difference_in_changes_between_members_as_percent_of_their_mean_size": null}, "RPBE against r²SCAN+rVV10": {"on_each_member's_sign": {"agree": 0, "disagree": 2}, "on_each_pair's_order": {"agree": 0, "disagree": 0, "too_close_to_tell": 1}, "mean_difference": 0.26, "mean_absolute_difference_as_percent_of_the_mean_size": 157.6, "mean_absolute_difference_in_changes_between_members_as_percent_of_their_mean_size": null}}}, {"quantity": "the reaction energy, in eV", "methods_and_checks": [{"for": ["to *Si (a back bond)"], "about": "Plane-wave PAW DFT on slabs in VASP 6.6.1, with no zero-point terms. A learned potential proposed the structures, r²SCAN+rVV10 converged them, and any other method is a single point on those. Where 17 saddles from the same search were set against experiments, mostly for small molecules on silicon and metals, r²SCAN+rVV10's energy from the gas was off by 0.38 eV on average (70% of their mean size), and too low in 16. Against seven measured activation energies of eliminations from silanes, halodisilanes and germanes in the gas, r²SCAN+rVV10 with zero-point terms was off by 0.18 eV on average (8%), and missed our mark on the changes between like reactions (0.28 eV off, or about 100% of their mean size). On those molecules ωB97M-V (7%) and CCSD(T) (5%) met our marks. The highest step of one atom's removal didn't predict the measured activation energies of eight whole etches of Si and SiO₂, and missed our mark. Three of those, all by halogens or their atoms, had a stage for which no path to a stable product was found, and the other five were off by 0.8 eV on average (about 80%). These checks, and any counts of repeated searches, are from calculations in our DFT code, another code. The quickest 26 of 28 steps that were searched afresh in both codes had the same sort of outcome, though in one a search found only a part of the path. Their r²SCAN+rVV10 barriers and other energies differed by a mean 0.018 eV (under 2%), and by at most 0.05 eV but for two reaction energies (0.13 and 0.28 eV), whose searches probably found different products. The other 2 weren't compared. RPBE has no dispersion term, so can put a state that dispersion binds, as it does a large adsorbed molecule, far too high. The methods' agreement is therefore also counted without it."}, {"for": ["to *SiH (a dimer bond)"], "about": "Plane-wave PAW DFT on slabs in VASP 6.6.1, with no zero-point terms. A learned potential proposed the structures, r²SCAN+rVV10 converged them, and any other method is a single point on those. Where 17 saddles from the same search were set against experiments, mostly for small molecules on silicon and metals, r²SCAN+rVV10's energy from the gas was off by 0.38 eV on average (70% of their mean size), and too low in 16. Against seven measured activation energies of eliminations from silanes, halodisilanes and germanes in the gas, r²SCAN+rVV10 with zero-point terms was off by 0.18 eV on average (8%), and missed our mark on the changes between like reactions (0.28 eV off, or about 100% of their mean size). On those molecules ωB97M-V (7%) and CCSD(T) (5%) met our marks. The highest step of one atom's removal didn't predict the measured activation energies of eight whole etches of Si and SiO₂, and missed our mark. Three of those, all by halogens or their atoms, had a stage for which no path to a stable product was found, and the other five were off by 0.8 eV on average (about 80%). These checks, and any counts of repeated searches, are from calculations in our DFT code, another code. The quickest 26 of 28 steps that were searched afresh in both codes had the same sort of outcome, though in one a search found only a part of the path. Their r²SCAN+rVV10 barriers and other energies differed by a mean 0.018 eV (under 2%), and by at most 0.05 eV but for two reaction energies (0.13 and 0.28 eV), whose searches probably found different products. The other 2 weren't compared. RPBE has no dispersion term, so can put a state that dispersion binds, as it does a large adsorbed molecule, far too high. The methods' agreement is therefore also counted without it. A value “on a cluster” is a hybrid's on the slab, corrected to the named method on a cluster that is cut from it, and so isn't independent of that hybrid's."}], "members": [{"member": "to *Si (a back bond)", "note": "Its own record lists a doubt. It's to the lowest product found. The first search's product gives -0.12 eV in r²SCAN+rVV10. ", "r²SCAN+rVV10": -0.23, "HSE06-D3(BJ)": -0.13, "rev-vdW-DF2": -0.21, "RPBE": 0.18}, {"member": "to *SiH (a dimer bond)", "note": "Its own record lists a doubt.", "r²SCAN+rVV10": -0.64, "HSE06-D3(BJ)": -0.62, "rev-vdW-DF2": -0.61, "RPBE": -0.19, "ωB97M-V on a cluster": -0.66}], "agreement": {"margin": 0.03, "all methods but RPBE and ωB97M-V on a cluster": {"on_each_member's_sign": {"agree": 2, "disagree": 0}, "on_each_pair's_order": {"agree": 1, "disagree": 0}}, "all methods": {"on_each_member's_sign": {"agree": 1, "disagree": 1}, "on_each_pair's_order": {"agree": 1, "disagree": 0}}, "HSE06-D3(BJ) against r²SCAN+rVV10": {"on_each_member's_sign": {"agree": 2, "disagree": 0}, "on_each_pair's_order": {"agree": 1, "disagree": 0}, "mean_difference": 0.06, "mean_absolute_difference_as_percent_of_the_mean_size": 13.8, "mean_absolute_difference_in_changes_between_members_as_percent_of_their_mean_size": 19.5}, "rev-vdW-DF2 against r²SCAN+rVV10": {"on_each_member's_sign": {"agree": 2, "disagree": 0}, "on_each_pair's_order": {"agree": 1, "disagree": 0}, "mean_difference": 0.025, "mean_absolute_difference_as_percent_of_the_mean_size": 5.7, "mean_absolute_difference_in_changes_between_members_as_percent_of_their_mean_size": 2.4}, "RPBE against r²SCAN+rVV10": {"on_each_member's_sign": {"agree": 1, "disagree": 1}, "on_each_pair's_order": {"agree": 1, "disagree": 0}, "mean_difference": 0.43, "mean_absolute_difference_as_percent_of_the_mean_size": 98.9, "mean_absolute_difference_in_changes_between_members_as_percent_of_their_mean_size": 9.8}}}]}